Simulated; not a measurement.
{"formula": "RbAu4In2", "space_group": "I4/mcm", "property": "electric field gradients and quadrupole couplings", "method": {"name": "r²SCAN", "program": "dft", "known_error": "These runs use's own PAW data, which differ from the ground state's."}, "notes": ["The gradients are for atoms at rest. Vzz is the tensor's principal value of largest size. A coupling is the size of eQVzz/h, for the isotope's tabulated quadrupole moment Q (Stone, IAEA, INDC(NDS)-0833, 2021).", "Spin–orbit coupling is left out, which can move the gradients at and beside Au and In. In our tests it moved some heavy elements' by next to nothing, and Bi's in Bi₂Se₃ by over half."], "caution": "Some of these results are doubtful; see the notes after them.", "structure": {"cell": {"a": 8.911, "c": 8.351}, "sites": [["Rb", "4a", 0, 0, 0.25], ["Au", "16l", 0.1523, 0.6523, 0.165], ["In", "8h", 0.359, 0.859, 0]], "relaxed_in": "r²SCAN", "starting_structure": "a measured one from the Crystallography Open Database"}, "values": {"sites": {"Rb": {"Vzz_1e21_V_per_m2": 9.01, "asymmetry": 0.0, "isotope": "87Rb", "quadrupole_coupling_size_MHz": 29.1, "highest_NQR_line_MHz": 14.5}, "Au": {"Vzz_1e21_V_per_m2": -20.0, "asymmetry": 0.95, "Vzz_axis": "at 16° to its shortest bond (to Au)", "isotope": "197Au", "quadrupole_coupling_size_MHz": 265, "highest_NQR_line_MHz": 151}, "In": {"Vzz_1e21_V_per_m2": -13.8, "asymmetry": 0.42, "isotope": "115In", "quadrupole_coupling_size_MHz": 258, "highest_NQR_line_MHz": 42.3}}}, "ground_state": {"method": "r²SCAN", "program": "dft", "energy_above_hull_meV_per_atom": 2, "magnetic_order": "none"}, "notes_on_the_results": {"notes": ["By Löwdin's projections in the DFT code, Au's d orbitals hold 9.73 electrons, and dxy + dx²−y² − (dxz + dyz)/2 − dz² is +0.06, with z along the axis of Vzz. These counts move charge from anions to cations, so they compare only between sites with like neighbours, and to about 0.03 electron. A positive imbalance makes Vzz more positive, but uneven p orbitals, which aren't counted, often outweigh it.", "The gradient at Au is less sure than the known error says. Those of linear gold(I) were 11 to 38% too small, and those of square-planar gold(III) up to 1.9 mm/s off, most of all where the measured one is near zero.", "At Rb and In, a coarser mesh of k-points may change the gradient by up to a quarter, or by 0.04 × 10²¹ V/m² where it is small.", "Where the asymmetry is near 1, Vzz's sign and axis say little."]}, "run_times": {"this_property": ["r²SCAN single point with electric field gradients (14 atoms, 576 k-points): 63 s on 4 vCPUs (Intel Xeon).", "r²SCAN single point with electric field gradients on a coarser k-mesh as a check (14 atoms, 256 k-points): 32 s on 4 vCPUs (Intel Xeon).", "r²SCAN single point (14 atoms, 256 k-points): 43 s on 4 vCPUs (AMD EPYC).", "Together these used 9.2 vCPU-minutes."]}}